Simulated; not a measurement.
{"series": "Scattering at Ru(11-20), with about 8 annealed adsorbed atoms on each nm²", "what_changes": "the element", "about": "These values are gathered from the members' own records, and the series may have further members that aren't given here. A pair of members is compared in the methods that have both. The methods disagree on it if two put it in opposite orders, each by more than any stated margin, and it's otherwise too close to tell if one is within that margin. Signs are counted likewise. A percentage is null where the mean size is within the margin. Agreement between methods doesn't show that they're right.", "quantities": [{"quantity": "drift_lost", "methods_and_checks": ["Plane-wave PAW DFT in the DFT code gave the probabilities with which the face reflects each Bloch state at the Fermi level of a half-infinite crystal into each other one. Boltzmann's equation then gave what that costs a current along the face, with the crystal's own band velocities and one mean free path for all states. Nothing is fitted. Structures were relaxed in r²SCAN (with rVV10 under a sheet), in cells about 1 nm wide, but for steps and ordered layers. A learned potential first relaxed any defects and roughness, and annealed or melted any cover that was laid at random, which may have ordered. All methods share those structures. Faces and their endings were chosen by their geometry, and not by their energies. drift_lost is 0 for a face that keeps every electron's velocity along it, and 1 for a diffuse one, and it passes 1 where electrons are turned back. One minus it is the specularity that gives a thick film the same resistivity under Fuchs' boundary condition on this crystal's own Fermi surface. That isn't the one that the free-electron formula would fit, nor the share that keeps its wavevector. The added resistivity times the thickness is for one such face on a film that is much thicker than the mean free path, and doesn't depend on that path. Both are means over the current's directions in the face, unless one is named. A point defect's cross-section is the rise in drift_lost over the flat bare face's, times the area for each defect. The atoms are frozen. Left out are roughness on scales beyond the cell, any conduction by surface states or by a covering layer itself, collisions while an electron lingers at the face, and a thin film's own quantised bands. This method missed its lab check. The main method differed from 14 measured rises in resistivity of thin single-crystal films, of 6 elemental metals, by a factor of 1.8 on average (all too low), with a guessed roughness or cover and the other face diffuse. In the one magnet it was over fourfold too low. It differed from 12 measured effects of covering or roughening a face by a factor of 2.0 on average, and on differences between one metal's covers did hardly better than predicting none. Nearly all of those measurements are from one laboratory. No compound has a firm check. Earlier calculations of scattering at faces missed too. For adsorbates in eight small cells, a cutoff of 570 eV, a thicker slab and a denser self-consistent mesh each moved drift_lost by at most 1.5%, four times the summed k-points by at most 3% (but one bare face's by 7%), and a deeper and finer relaxation by at most 6%. Cells 1.5 times as wide moved it by at most 3% for four rough faces and by +13% for an oxidised one, and raised four lone adsorbates' cross-sections by 0 to 23%. A smearing of 0.2 eV can itself change a face's reflections. Quantum wave packets, in tight-binding models fitted to DFT, were run on wide unrelaxed films 4 to 10 nm thick, with a lifetime of 15 fs. Their rise over the bulk's resistivity was the following multiple of this model's for the same finite film: 1.07 to 1.4 for rough Cu(111) and Cu(100), 1.4 to 1.6 for rough Rh(111), 1.6 to 2.4 for rough Mo(100), 0.8 to 0.9 for flat Cu(111), 1.2 to 1.3 for flat Rh(111), and 1.6 to 1.9 for flat Mo(100). On flat Cu(100) they gave a rise of 2 to 4%, where this model gives under 0.5%."], "members": [{"member": "flat and bare", "r²SCAN": 0.628, "PBEsol": 0.617, "LAK": 0.645}, {"member": "about 8 C atoms on each nm², laid at random and annealed", "r²SCAN": 0.826, "PBEsol": 0.822, "LAK": 0.824}, {"member": "about 8 F atoms on each nm², laid at random and annealed", "r²SCAN": 0.773, "PBEsol": 0.771, "LAK": 0.768}, {"member": "about 8 H atoms on each nm², laid at random and annealed", "r²SCAN": 0.739, "PBEsol": 0.727, "LAK": 0.746}, {"member": "about 8 N atoms on each nm², laid at random and annealed", "r²SCAN": 0.808, "PBEsol": 0.804, "LAK": 0.805}, {"member": "about 8 O atoms on each nm², laid at random and annealed", "note": "Its two samples' drift_lost differs by 0.06.", "r²SCAN": 0.826, "PBEsol": 0.818, "LAK": 0.83}], "agreement": {"margin": 0.02, "all methods": {"on_each_member's_sign": {"agree": 6, "disagree": 0}, "on_each_pair's_order": {"agree": 12, "disagree": 0, "too_close_to_tell": 3}}, "PBEsol against r²SCAN": {"on_each_member's_sign": {"agree": 6, "disagree": 0}, "on_each_pair's_order": {"agree": 12, "disagree": 0, "too_close_to_tell": 3}, "mean_difference": -0.00683, "mean_absolute_difference_as_percent_of_the_mean_size": 0.9, "mean_absolute_difference_in_changes_between_members_as_percent_of_their_mean_size": 5.8}, "LAK against r²SCAN": {"on_each_member's_sign": {"agree": 6, "disagree": 0}, "on_each_pair's_order": {"agree": 12, "disagree": 0, "too_close_to_tell": 3}, "mean_difference": 0.003, "mean_absolute_difference_as_percent_of_the_mean_size": 0.8, "mean_absolute_difference_in_changes_between_members_as_percent_of_their_mean_size": 11.4}}}]}